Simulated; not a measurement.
{"formula": "RaIr4S8", "space_group": "C2/m", "property": "spin–orbit splittings at the band edges", "method": {"name": "r²SCAN with spin–orbit coupling", "program": "dft", "known_error": "In our tests on 11 semiconductors with no atom heavier than tellurium, r²SCAN's split-off energies were typically 5% under the measured ones (in Carrier and Wei, arXiv:cond-mat/0403409), while its gaps are usually too narrow, and its spin splittings have had only one test against measurement (Sakano et al., arXiv:1205.3005)."}, "notes": ["The bands, and so the gap, were made self-consistent with spin–orbit coupling, with no atom moved.", "The crystal has an inversion, which with time reversal keeps every level twofold, so no band's spins are split.", "Coordinates of k are in the reciprocal axes of the conventional cell.", "The remaining notes are on the crystal's structure and ground state.", "Nearly all the compounds of Ra from which the hull is built are copies of like elements' compounds, so a missing competing phase is likelier than usual."], "structure": {"cell": {"a": 15.448, "b": 3.649, "c": 11.074, "beta": 128.69}, "sites": [["Ra", "2a", 0, 0, 0], ["Ir", "4i", 0.133, 0, 0.4675], ["Ir", "4i", 0.3359, 0, 0.1825], ["S", "4i", 0.0476, 0, 0.758], ["S", "4i", 0.2937, 0, 0.9308], ["S", "4i", 0.3342, 0, 0.6473], ["S", "4i", 0.3936, 0, 0.4278]], "relaxed_in": "r²SCAN", "starting_structure": "a guess, made by putting other elements into another crystal's structure, with its cell estimated from like compounds, by learned potentials and a fit to DFT's volumes"}, "values": {"r²SCAN_gap_without_the_coupling_eV": 0.97, "r²SCAN_gap_with_the_coupling_eV": 0.91, "valence_top_at": "zone-boundary point k = (0, 0, 0.5)", "conduction_bottom_at": "near k = (0.17, 0, −0.08)", "valence_spin_splitting_meV": 0, "valence_spin_splitting_coefficient_α_eV_Å": 0, "conduction_spin_splitting_meV": 0, "conduction_spin_splitting_coefficient_α_eV_Å": 0}, "ground_state": {"method": "r²SCAN", "program": "dft", "energy_above_hull_meV_per_atom": 0, "magnetic_order": "none"}, "notes_on_the_results": {"notes": ["Without the coupling, neither edge is a threefold level that lies clear of the other bands, so no split-off energy is given.", "The remaining notes are on the crystal's structure and ground state.", "At its size, the gap in r²SCAN is typically 20 to 40% too narrow, by our tests, and can be under half the real one."]}, "run_times": {"this_property": ["r²SCAN+SOC single point with band energies (13 atoms, 48 k-points, with a search for the band edges over many further k-points): 2.1 min on 16 vCPUs (AMD EPYC)."]}}